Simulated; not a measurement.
{"formula": "YMgPd2", "space_group": "Fm-3m", "property": "plasma frequency and Fermi velocity", "method": {"name": "r²SCAN", "program": "The DFT code and BoltzTraP2 26.3.1", "known_error": "In our tests on 28 metals, its plasma frequencies missed the measured ones by 13% in the median and were mostly too high, most of all in the magnets Fe and FeSn, at 1.7 and 2.6 times the measured."}, "notes": ["BoltzTraP2 interpolated the bands from 104 irreducible k-points. The sums over the Fermi surface are at 300 K, without spin–orbit coupling. The plasma frequency is Drude's, unscreened. All electrons are taken to have one mean free path λ, which isn't calculated. Correlations that make electrons heavier are left out."], "structure": {"cell": {"a": 6.717}, "sites": [["Y", "4a", 0, 0, 0], ["Mg", "4b", 0.5, 0.5, 0.5], ["Pd", "8c", 0.25, 0.25, 0.25]], "relaxed_in": "r²SCAN", "starting_structure": "a calculated one from the Alexandria database"}, "values": {"plasma_frequency_eV": 6.4, "rms_fermi_velocity_1e5_m_per_s": 7.9, "resistivity_times_mean_free_path_1e-16_ohm_m2": 9.72}, "ground_state": {"method": "r²SCAN", "program": "dft", "energy_above_hull_meV_per_atom": 28, "magnetic_order": "none"}, "notes_on_the_results": {"notes": ["On their own k-mesh, these sums have 0.48 states per eV and atom at the Fermi level."]}, "run_times": {"this_property": ["r²SCAN single point with band energies, 3 runs (4 atoms, 9×9×9 k-mesh): from 8 s (bands at 45 k-points) to 12 s (bands at 320 k-points) on 4 vCPUs (AMD EPYC), summing to 29 s.", "BoltzTraP2, band interpolation and Boltzmann transport, 2 runs (4 atoms, 4 bands): 11 s (45 irreducible k-points) and 11 s (104 irreducible k-points) on 4 vCPUs (AMD EPYC).", "Together these used 3.4 vCPU-minutes."]}}